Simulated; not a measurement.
{"material": "Cu(001) on Zr-ended Zr₂SnC(0001) (211 MAX structure)", "family": "metal films on conducting carbides and nitrides", "design": {"metal": "Cu(001)", "substrate": "Zr2SnC(0001):Zr"}, "interface": "Cu(001) on Zr-ended Zr₂SnC(0001) (211 MAX structure)", "metal_structure": "fcc", "model": "A clean film on a clean face, at 0 K. It is strained to a common cell with at least six of its atoms to a layer, and never to a smaller one or a multiple of that, even where the two lattices match, so it usually meets the face at many different sites. The work of adhesion is the work to part them, or twice the metal's surface energy if that is less. The contact angle follows from it by the Young–Dupré equation.", "method": "r²SCAN+rVV10 with PAW at 450 eV, in the DFT code. The learned potential PET-MAD searched for the face's reconstruction and the film's placing, and DFT relaxed the lowest that it found, with the ceramic's lower half held and the film's outer layers rigid. There is no dipole correction. Each material's crystal and surface energy, and an insulator's band edges, were calculated once beforehand, and aren't among this design's timed runs.", "check_against_measurements": {"summary": "The work of adhesion was compared with published wetting, mostly read at second hand (Samsonov 1980, Xiao 1996, Nicholas 1998, Frage 2002, and others). Nearly all is of liquid drops, whose works were divided by 0.78, the median ratio of the liquids' measured tensions to the calculated surface energies. Only six pairs on these crystals were scored, too few for a verdict. Changes between Ag, Cu, Co and Ni on TiN were 0.89 J/m² off, against 1.68 for predicting none. The one change of substrate was 2.7 J/m² off, against a single doubtful angle for Co on ZrN, so the least change is supported only for a change of metal. On TiN and TiC, Ag, Cu, Co and Sn came out 0.5 to 1.2 J/m² too high. Pairs that reacted in the laboratory or were disputed were left out, though some are allowed here, such as Co on TiC. The angle was not scored, and the height is unchecked. Those six are all on the rock salt structure. Two that were found later, Cu on Mo₂C and Ag on Ti₂SnC, were missed by 0.1 and 0.2 J/m². The second was calculated to wet fully, so its value is just twice silver's surface energy. The other structures are unchecked, as are films of Sb, Bi and compounds.", "properties": {"work of adhesion": {"bar": "missed, with an error in a change of 1.30 J/m² where at most 0.45 was allowed, on 4 independent changes where 8 were needed", "least_change_taken_as_resolved": "1.5 J/m²"}}}, "warnings": ["This face's ending names its highest atoms, or an ionic crystal's highest cation, which needn't make up its whole outer plane."], "work_of_adhesion_J_per_m2": 3.68, "work_to_part_J_per_m2": 3.68, "work_to_part_before_sides_relax_J_per_m2": 3.84, "work_to_part_by_PET_MAD_J_per_m2": 3.22, "contact_angle_degrees": 35, "metal_surface_energy_J_per_m2": 2.02, "ceramic_surface_energy_mean_of_both_faces_J_per_m2": 2.14, "first_layer_above_highest_ceramic_atom_angstrom": 2.32, "first_layer_to_nearest_ceramic_atom": {"Cu–Sn": {"least_angstrom": 7.35, "mean_angstrom": 7.39}, "Cu–Zr": {"least_angstrom": 2.59, "mean_angstrom": 2.72}, "Cu–C": {"least_angstrom": 3.54, "mean_angstrom": 3.79}}, "in_the_top_angstrom_of_a_cell_of_the_bare_face": "1 Zr", "area_angstrom2": 98.1, "film_principal_strains": [0.0354, -0.0037], "angle_as_laid_between_film_shortest_in_plane_bond_and_face_shortest_repeat_degrees": 4.3, "k_mesh": [4, 2, 1], "crystals": ["Zr₂SnC is indexed in P63/mmc, with a = 3.366 Å, c = 14.620 Å, as DFT relaxed it. It started from the Materials Project's entry mp-4613, which PET-MAD relaxed first."], "structure_relaxed_by_PET_MAD": {"cell_angstrom": [[-5.048, 2.915, 0.0], [-8.414, -14.573, 0.0], [0.0, 0.0, 31.087]], "elements": ["Sn", "Sn", "Sn", "Sn", "Sn", "Sn", "Sn", "Sn", "Sn", "Sn", "Zr", "Zr", "Zr", "Zr", "Zr", "Zr", "Zr", "Zr", "Zr", "Zr", "C", "C", "C", "C", "C", "C", "C", "C", "C", "C", "Zr", "Zr", "Zr", "Zr", "Zr", "Zr", "Zr", "Zr", "Zr", "Zr", "Sn", "Sn", "Sn", "Sn", "Sn", "Sn", "Sn", "Sn", "Sn", "Sn", "Zr", "Zr", "Zr", "Zr", "Zr", "Zr", "Zr", "Zr", "Zr", "Zr", "C", "C", "C", "C", "C", "C", "C", "C", "C", "C", "Zr", "Zr", "Zr", "Zr", "Zr", "Zr", "Zr", "Zr", "Zr", "Zr", "Cu", "Cu", "Cu", "Cu", "Cu", "Cu", "Cu", "Cu", "Cu", "Cu", "Cu", "Cu", "Cu", "Cu", "Cu", "Cu", "Cu", "Cu", "Cu", "Cu", "Cu", "Cu", "Cu", "Cu", "Cu", "Cu", "Cu", "Cu", "Cu", "Cu", "Cu", "Cu", "Cu", "Cu", "Cu", "Cu", "Cu", "Cu", "Cu", "Cu", "Cu", "Cu", "Cu", "Cu", "Cu", "Cu", "Cu", "Cu", "Cu", "Cu", "Cu", "Cu", "Cu", "Cu", "Cu", "Cu", "Cu", "Cu", "Cu", "Cu"], "positions_angstrom": [[-10.097, -9.714, 5.5], [-8.414, -12.629, 5.5], [-8.414, -6.799, 5.5], [-6.731, -9.714, 5.5], [-6.731, -3.885, 5.5], [-5.049, -6.799, 5.5], [-5.049, -0.97, 5.5], [-3.366, -3.885, 5.5], [-11.78, -12.629, 5.5], [-1.683, -0.97, 5.5], [-8.414, -10.687, 8.073], [-11.779, -10.687, 8.073], [-6.731, -7.773, 8.073], [-10.096, -7.773, 8.073], [-5.048, -4.858, 8.073], [-8.414, -4.858, 8.073], [-3.365, -1.944, 8.073], [-6.731, -1.944, 8.073], [-1.683, 0.971, 8.073], [-5.048, 0.971, 8.073], [-6.731, -11.658, 9.316], [-10.097, -11.658, 9.316], [-5.048, -8.744, 9.316], [-8.414, -8.744, 9.316], [-3.366, -5.829, 9.316], [-6.731, -5.829, 9.316], [-1.683, -2.914, 9.316], [-5.048, -2.914, 9.316], [-0.0, 0.0, 9.316], [-3.366, 0.0, 9.316], [-10.096, -9.715, 10.563], [-8.414, -12.63, 10.563], [-8.414, -6.801, 10.563], [-6.731, -9.715, 10.563], [-6.731, -3.886, 10.563], [-5.048, -6.801, 10.563], [-5.048, -0.972, 10.563], [-3.366, -3.886, 10.563], [-3.366, 1.943, 10.563], [-1.683, -0.972, 10.563], [-8.409, -10.694, 12.998], [-11.766, -10.694, 12.995], [-6.73, -7.782, 12.992], [-10.097, -7.781, 12.998], [-5.048, -4.864, 12.98], [-8.411, -4.868, 12.986], [-3.351, -1.949, 12.977], [-6.725, -1.951, 12.979], [-1.672, 0.965, 12.99], [-5.036, 0.968, 12.982], [-10.093, -9.712, 15.448], [-8.407, -12.636, 15.446], [-8.425, -6.787, 15.438], [-6.743, -9.705, 15.446], [-6.74, -3.874, 15.409], [-5.051, -6.785, 15.42], [-5.038, -0.976, 15.405], [-3.374, -3.881, 15.404], [-3.363, 1.935, 15.431], [-1.673, -0.979, 15.414], [-11.787, -8.752, 16.679], [-10.084, -11.683, 16.672], [-10.098, -5.802, 16.658], [-8.42, -8.726, 16.699], [-8.424, -2.885, 16.638], [-6.737, -5.807, 16.63], [-6.726, -0.02, 16.619], [-5.048, -2.903, 16.632], [-5.044, 2.898, 16.677], [-3.366, -0.02, 16.645], [-8.419, -10.676, 17.944], [-11.745, -10.717, 17.921], [-6.709, -7.724, 17.912], [-10.134, -7.731, 17.922], [-5.088, -4.827, 17.919], [-8.394, -4.807, 17.93], [-3.332, -1.974, 17.915], [-6.731, -1.948, 17.892], [-1.708, 0.918, 17.913], [-5.077, 0.925, 17.924], [-9.335, -3.171, 20.2], [-6.786, -3.392, 20.188], [-9.268, -0.502, 20.192], [-9.577, -5.7, 20.224], [-11.945, -2.966, 20.181], [-12.019, -7.926, 20.254], [-9.471, -8.181, 20.392], [-12.078, -5.513, 20.398], [-12.476, -10.317, 20.386], [-14.955, -7.655, 20.246], [-15.043, -12.624, 20.156], [-12.339, -12.79, 20.212], [-14.908, -10.078, 20.414], [-15.148, -15.115, 20.219], [-17.667, -12.418, 20.193], [-10.598, -1.707, 21.995], [-8.03, -1.88, 21.944], [-5.493, -2.056, 21.943], [-10.706, -4.218, 22.015], [-8.142, -4.429, 22.015], [-13.423, -6.591, 22.094], [-10.804, -6.76, 22.091], [-8.22, -6.911, 22.046], [-13.557, -8.992, 22.094], [-10.968, -9.252, 22.082], [-16.281, -11.373, 22.011], [-13.716, -11.594, 22.044], [-11.13, -11.734, 22.092], [-16.383, -13.874, 22.004], [-13.789, -14.068, 22.016], [-9.398, -3.031, 23.806], [-6.818, -3.225, 23.806], [-9.286, -0.505, 23.806], [-9.51, -5.557, 23.806], [-11.979, -2.837, 23.806], [-12.203, -7.889, 23.806], [-9.623, -8.083, 23.806], [-12.091, -5.363, 23.806], [-12.315, -10.415, 23.806], [-14.783, -7.694, 23.806], [-15.008, -12.746, 23.806], [-12.427, -12.941, 23.806], [-14.895, -10.22, 23.806], [-15.12, -15.272, 23.806], [-17.588, -12.552, 23.806], [-10.632, -1.671, 25.587], [-8.052, -1.865, 25.587], [-5.472, -2.06, 25.587], [-10.745, -4.197, 25.587], [-8.164, -4.391, 25.587], [-13.437, -6.529, 25.587], [-10.857, -6.723, 25.587], [-8.277, -6.917, 25.587], [-13.549, -9.055, 25.587], [-10.969, -9.249, 25.587], [-16.242, -11.386, 25.587], [-13.661, -11.581, 25.587], [-11.081, -11.775, 25.587], [-16.354, -13.912, 25.587], [-13.774, -14.107, 25.587]]}, "structure_relaxed_by_DFT": {"cell_angstrom": [[-5.048, 2.915, 0.0], [-8.414, -14.573, 0.0], [0.0, 0.0, 31.087]], "elements": ["Sn", "Sn", "Sn", "Sn", "Sn", "Sn", "Sn", "Sn", "Sn", "Sn", "Zr", "Zr", "Zr", "Zr", "Zr", "Zr", "Zr", "Zr", "Zr", "Zr", "C", "C", "C", "C", "C", "C", "C", "C", "C", "C", "Zr", "Zr", "Zr", "Zr", "Zr", "Zr", "Zr", "Zr", "Zr", "Zr", "Sn", "Sn", "Sn", "Sn", "Sn", "Sn", "Sn", "Sn", "Sn", "Sn", "Zr", "Zr", "Zr", "Zr", "Zr", "Zr", "Zr", "Zr", "Zr", "Zr", "C", "C", "C", "C", "C", "C", "C", "C", "C", "C", "Zr", "Zr", "Zr", "Zr", "Zr", "Zr", "Zr", "Zr", "Zr", "Zr", "Cu", "Cu", "Cu", "Cu", "Cu", "Cu", "Cu", "Cu", "Cu", "Cu", "Cu", "Cu", "Cu", "Cu", "Cu", "Cu", "Cu", "Cu", "Cu", "Cu", "Cu", "Cu", "Cu", "Cu", "Cu", "Cu", "Cu", "Cu", "Cu", "Cu", "Cu", "Cu", "Cu", "Cu", "Cu", "Cu", "Cu", "Cu", "Cu", "Cu", "Cu", "Cu", "Cu", "Cu", "Cu", "Cu", "Cu", "Cu", "Cu", "Cu", "Cu", "Cu", "Cu", "Cu", "Cu", "Cu", "Cu", "Cu", "Cu", "Cu"], "positions_angstrom": [[-10.097, -9.714, 5.5], [-8.414, -12.629, 5.5], [-8.414, -6.799, 5.5], [-6.731, -9.714, 5.5], [-6.731, -3.885, 5.5], [-5.049, -6.799, 5.5], [-5.049, -0.97, 5.5], [-3.366, -3.885, 5.5], [-11.78, -12.629, 5.5], [-1.683, -0.97, 5.5], [-8.414, -10.687, 8.073], [-11.779, -10.687, 8.073], [-6.731, -7.773, 8.073], [-10.096, -7.773, 8.073], [-5.048, -4.858, 8.073], [-8.414, -4.858, 8.073], [-3.365, -1.944, 8.073], [-6.731, -1.944, 8.073], [-1.683, 0.971, 8.073], [-5.048, 0.971, 8.073], [-6.731, -11.658, 9.316], [-10.097, -11.658, 9.316], [-5.048, -8.744, 9.316], [-8.414, -8.744, 9.316], [-3.366, -5.829, 9.316], [-6.731, -5.829, 9.316], [-1.683, -2.914, 9.316], [-5.048, -2.914, 9.316], [-0.0, 0.0, 9.316], [-3.366, 0.0, 9.316], [-10.096, -9.715, 10.563], [-8.414, -12.63, 10.563], [-8.414, -6.801, 10.563], [-6.731, -9.715, 10.563], [-6.731, -3.886, 10.563], [-5.048, -6.801, 10.563], [-5.048, -0.972, 10.563], [-3.366, -3.886, 10.563], [-3.366, 1.943, 10.563], [-1.683, -0.972, 10.563], [-8.417, -10.686, 12.986], [-11.776, -10.681, 12.984], [-6.741, -7.768, 12.982], [-10.111, -7.768, 12.986], [-5.06, -4.849, 12.97], [-8.422, -4.855, 12.974], [-3.364, -1.934, 12.968], [-6.738, -1.929, 12.968], [-1.684, 0.984, 12.979], [-5.047, 0.979, 12.971], [-10.091, -9.709, 15.425], [-8.41, -12.637, 15.425], [-8.422, -6.79, 15.42], [-6.74, -9.704, 15.424], [-6.737, -3.874, 15.389], [-5.046, -6.786, 15.403], [-5.04, -0.978, 15.391], [-3.374, -3.886, 15.392], [-3.369, 1.934, 15.408], [-1.678, -0.976, 15.39], [-11.786, -8.753, 16.664], [-10.087, -11.682, 16.655], [-10.088, -5.805, 16.654], [-8.416, -8.723, 16.685], [-8.422, -2.889, 16.634], [-6.734, -5.809, 16.622], [-6.729, -0.015, 16.607], [-5.042, -2.904, 16.628], [-5.047, 2.898, 16.658], [-3.374, -0.02, 16.632], [-8.421, -10.679, 17.914], [-11.747, -10.723, 17.9], [-6.698, -7.73, 17.896], [-10.136, -7.741, 17.902], [-5.088, -4.829, 17.903], [-8.382, -4.807, 17.905], [-3.328, -1.97, 17.9], [-6.727, -1.952, 17.886], [-1.717, 0.916, 17.895], [-5.085, 0.932, 17.902], [-9.336, -3.168, 20.191], [-6.783, -3.398, 20.167], [-9.27, -0.506, 20.186], [-9.579, -5.692, 20.205], [-11.95, -2.971, 20.156], [-12.011, -7.929, 20.22], [-9.468, -8.168, 20.373], [-12.088, -5.514, 20.373], [-12.478, -10.322, 20.36], [-14.966, -7.637, 20.215], [-15.04, -12.62, 20.138], [-12.327, -12.802, 20.2], [-14.895, -10.069, 20.382], [-15.152, -15.119, 20.184], [-17.678, -12.431, 20.186], [-10.611, -1.706, 21.978], [-8.034, -1.88, 21.927], [-5.49, -2.057, 21.929], [-10.707, -4.216, 21.995], [-8.139, -4.427, 21.993], [-13.428, -6.587, 22.062], [-10.819, -6.755, 22.063], [-8.229, -6.907, 22.022], [-13.554, -8.995, 22.06], [-10.971, -9.25, 22.052], [-16.278, -11.373, 21.988], [-13.706, -11.595, 22.016], [-11.116, -11.738, 22.062], [-16.372, -13.878, 21.98], [-13.794, -14.07, 21.988], [-9.397, -3.032, 23.753], [-6.816, -3.226, 23.753], [-9.285, -0.506, 23.753], [-9.509, -5.558, 23.753], [-11.977, -2.838, 23.753], [-12.201, -7.89, 23.753], [-9.621, -8.084, 23.753], [-12.089, -5.364, 23.753], [-12.314, -10.416, 23.753], [-14.782, -7.696, 23.753], [-15.006, -12.748, 23.753], [-12.426, -12.942, 23.753], [-14.894, -10.222, 23.753], [-15.118, -15.274, 23.753], [-17.586, -12.553, 23.753], [-10.631, -1.672, 25.534], [-8.051, -1.866, 25.534], [-5.47, -2.061, 25.534], [-10.743, -4.198, 25.534], [-8.163, -4.392, 25.534], [-13.435, -6.53, 25.534], [-10.855, -6.724, 25.534], [-8.275, -6.918, 25.534], [-13.548, -9.056, 25.534], [-10.967, -9.25, 25.534], [-16.24, -11.387, 25.534], [-13.66, -11.582, 25.534], [-11.08, -11.776, 25.534], [-16.352, -13.913, 25.534], [-13.772, -14.108, 25.534]]}, "run_times": ["search of a film's placings with PET-MAD (140 atoms): 47 s on 16 vCPUs (Intel Xeon).", "r²SCAN+rVV10 relaxation of a slab, 5 runs (60 to 140 atoms): 36 to 392 s each on 16 vCPUs (AMD EPYC, Intel Xeon)."]}